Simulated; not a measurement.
{"formula": "NaCuTiS3", "space_group": "Pnma", "property": "point defect", "of": {"defect": "Mg on Cu's site"}, "method": {"name": "r²SCAN supercell at one k-point, searched from several starting structures in PBEsol, corrected for its size, and set against HSE06's band edges", "program": "VASP 6.6.1, with our DFT code for the band edges and the permittivity, and pydefect 0.10.1 for the correction"}, "notes": ["Only the nearest neighbours are listed, so longer bonds may be left out.", "The remaining notes are on the crystal's structure and ground state.", "r²SCAN puts Cu's and Ag's filled d levels too high, so such a compound's gap is typically 0.6 to 1.1 eV too narrow, and can close."], "caution": "Some of these results are doubtful; see the notes after them.", "values": {"host_band_gap_eV": 0.96, "stable_charges": [1, 0], "transition_levels": [{"charges": "+1/0", "above_valence_band_eV": 0.83, "below_conduction_band_eV": 0.13}], "formation_energy_with_fermi_level_at_valence_band_top_eV": {"+1": 0.56, "0": 1.39}, "formation_energy_with_fermi_level_in_mid_gap_eV": 1.04, "growth_for_these_energies": {"favours_the_defect": "most", "chemical_potentials_from_elements_at_0_K_eV": {"Mg": -2.31, "Cu": -0.02}, "in_equilibrium_with": ["solid MgS from the Materials Project", "solid Na₂Ti₃S₆ from Alexandria", "solid Na₂Cu₂TiS₄ from our own calculations"]}, "unpaired_electrons": {"+1": 0, "0": 1}}, "structure": {"cell": {"a": 12.886, "b": 3.572, "c": 9.587}, "sites": [["Na", "4c", 0.234, 0.25, 0.0421], ["Cu", "4c", 0.4885, 0.25, 0.5947], ["Ti", "4c", 0.0116, 0.25, 0.3258], ["S", "4c", 0.0948, 0.25, 0.5653], ["S", "4c", 0.3665, 0.25, 0.761], ["S", "4c", 0.401, 0.25, 0.3728]], "relaxed_in": "r²SCAN", "starting_structure": "a calculated one from the Materials Project"}, "ground_state": {"method": "r²SCAN", "program": "our DFT code", "energy_above_hull_meV_per_atom": 0, "magnetic_order": "none"}, "notes_on_the_results": {"notes": ["Charges from +1 to −1 were calculated, in a supercell of 72 atoms whose images lie 9.6 Å apart. There, at one mean-value k-point, away from Γ, VASP relaxed ten defect structures with PBEsol, and then, with r²SCAN, the best at each charge that the defect held. A relaxation stops, often at its first step in the second functional, once it is predicted to gain under 4 meV more in the first or 8 meV in the second, and that gain is counted. One that runs out of steps may have up to 50 meV left. The size correction (after Kumagai and Oba) uses a static permittivity of 10 to 74 by axis, from our DFT code's perturbation theory with r²SCAN. That functional gives this crystal a direct gap of only 0.29 eV, so the permittivity is a rough one, from a coarse k-mesh that avoids the points of high symmetry.", "Aligned by the mean electrostatic potential, HSE06's valence-band top lies 0.42 eV below r²SCAN's, and its conduction-band bottom 0.24 eV above r²SCAN's, whose gap is 0.29 eV with the supercell's settings. Unless it is said below, a deep level stays put while those edges move, so its depth changes by that edge's shift.", "At a charge of 0 the electron has a wide orbital made of the band's own states, so that electron's energy is counted from the conduction-band bottom, and moves with it from r²SCAN to HSE06.", "At a charge of +1, it has 4 S at 2.31 to 2.40 Å and 2 Cu at 2.62 Å, where Cu had 4 S at 2.24 to 2.41 Å and 2 Cu at 2.56 Å. At a charge of 0, with one unpaired electron and 68% of the atoms' spin on three Ti, it has 4 S at 2.31 to 2.41 Å and 2 Cu at 2.63 Å, where Cu had 4 S at 2.24 to 2.41 Å and 2 Cu at 2.56 Å.", "Not every starting structure settled in the search for a distortion that traps an electron at a charge of +1, so a lower state at a charge of 0 may have been missed. At a charge of −1 the extra electrons spread widely from each of the search's usual starting structures that settled in PBEsol, whose conduction band lies too low. So four distorted starting structures were relaxed again at a k-point where that band lies 0.28 eV higher. None gave a settled structure with those electrons localised in the gap. A DX centre isn't ruled out."], "on_the_method": {"known_error": "Twenty donors' levels were 0.15 eV from measured ones on average, but the seven deeper than 0.1 eV were 0.4 off and the worst 1.4; formation energies were 0.5 eV off for Schottky and Frenkel pairs, nearly all in halides, and a like calculation of neutral oxygen vacancies was 0.8 eV off."}}, "run_times": {"this_property": ["Our DFT code, r²SCAN single point (24 atoms, 20 k-points): 12 s on 4 vCPUs (AMD EPYC).", "Our DFT code, HSE06 single point with band energies, 2 runs (24 atoms, 48 k-points): 2.6 min (bands at 1 k-point) and 3.3 min (bands at 5 k-points) on 32 vCPUs (AMD EPYC).", "Our DFT code, HSE06 single point (24 atoms, 48 k-points): 2.5 min on 32 vCPUs (AMD EPYC).", "Our DFT code, r²SCAN single point with band energies (24 atoms, 48 k-points, bands at 4 k-points): 13 s on 4 vCPUs (AMD EPYC).", "Our DFT code, r²SCAN DFPT permittivity and Born charges with their ground state (24 atoms, 24 k-points): 6.5 min on 16 vCPUs (AMD EPYC).", "Our DFT code, r²SCAN DFPT Γ-point phonons with their ground state (24 atoms, 24 k-points): 51 min on 16 vCPUs (AMD EPYC).", "pydefect, finite-size charge corrections, 9 runs: 2 to 4 s each on 4 vCPUs, summing to 26 s.", "Its runs, timed or not, include those on the perfect crystal, and any on an element, but not those behind its hull of competing phases."]}}